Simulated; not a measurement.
{"material": "amorphous SiO₂/largely crystalline HfO₂ with an oxide layer of Ce", "family": "dipole layers between amorphous silica and largely crystalline hafnia", "design": {"dopant": "Ce", "codopant": null, "share": 50}, "added_cations_1e14_per_cm2": {"Ce": 7.26}, "method": "Learned potentials made this structure. NEP89 quenched the two films, and PET-MAD relaxed them, and then, with every mass set to 25 u, melted the middle of the stack at 5000 K, held it at 3200 K for 4.5 ps, cooled it to 1400 K in 9 ps and then to 100 K, and relaxed it. r²SCAN at 500 eV (PAW, Γ point, dipole correction) then relaxed it for up to 12 steps, towards 0.12 eV/Å. Atoms tagged 0 stayed where the potentials put them, and those tagged 2 moved as one body. The undoped stacks' and crystalline oxides' values were calculated beforehand in the DFT code, with the same PAW files. A threshold shift is the vacuum step of a blank, which is the same stack with a layer of HfO₂, less this stack's.", "check_against_measurements": "This method missed its check: for six elements, differences between mean shifts were 0.32 V off, where 0.25 was allowed and predicting no change gives 0.44. That supports a large change's direction, and not its size. The other quantities are unchecked. No measured shift was compared for Ce.", "limits": "There is no silicon channel, gate metal or fixed charge, and the layer was put at the interface by hand. The potentials have no explicit long-range electrostatics. PET-MAD's energies favour large dipoles more than r²SCAN's do, so it probably exaggerates differences between layers. The slab's free faces can set its gap. The melt's height is fixed by an assumed volume for each oxide, which the added thickness mostly repeats.", "note": "This is one small glass. Its step scatters from glass to glass by 0.6 to 1.2 V, depending on the layer, so only the mean of many is a prediction. A state's shares are as the DFT code divides it among the atoms, and another division would give other shares.", "zero_of_the_shifts": "The blank only adds HfO₂ to HfO₂, which should shift nothing, yet its vacuum step lies 0.26 ± 0.05 V from that of the stack with no layer, for an unknown cause. So the zero of these shifts is unsure by about that much, and those from the blank were mostly more negative than the measured ones.", "threshold_shift_of_all_cells_V": {"mean": -0.481, "standard_error": 0.057, "cells": 124, "mean_from_the_stack_with_no_layer": -0.22}, "r2SCAN": {"vacuum_step_hafnia_less_silica_eV": -1.248, "slab_gap_eV": 1.12, "highest_filled_state_shares": {"O": 0.95, "Si": 0.0, "Hf": 0.05, "Ce": 0.0}, "lowest_empty_state_shares": {"O": 0.06, "Si": 0.0, "Hf": 0.0, "Ce": 0.94}, "threshold_shift_V": -0.042, "largest_force_left_eV_per_angstrom": 0.754, "dopants": {"Ce": {"effective_coordination_number": 5.31, "oxygen_bond_angstrom": 2.242, "share_of_its_oxygens_on_Si": 0.36, "share_of_its_oxygens_on_Hf": 0.75}}, "Si_O_Si_bridges": 39, "oxygens_on_one_Si": 18, "O_O_bonds": 0}, "structure_from_the_learned_potentials": {"cell_angstrom": [10.5, 10.5, 30.0], "elements": "O Si O Si O O O Si Si Si Si O O O O O O O Si O O O O O O O O Si Si O O O Si Si Si Si O O O O O Si O Si Si O O Si O O O Si Si Si O O Si O O O O O O O O O O Si Si O O Si O O O Hf Hf O O O O Hf Hf O O Hf O O O Hf Hf O Hf O O O O O O Hf Hf Hf O Hf Hf O O O O O O O O O Hf Hf Hf O O O O Hf Hf O O O Hf O O Hf O Hf Hf O Hf O O O O Hf O O O O Ce O O Ce O O O O Ce Ce O O Ce O Ce Ce Ce O O O O O O O", "tags": "000111001000100001110011001000101100001100001110000111111100111110111110122111221122221221111121112222111211111111122221222222111121212122122222111111111111111111111111", "positions_angstrom": [[5.39, 8.342, 6.126], [2.246, 3.444, 6.21], [2.34, 6.485, 8.194], [2.592, 7.463, 12.234], [8.864, 5.516, 10.677], [3.817, 8.441, 12.735], [1.194, 2.421, 5.493], [0.856, 8.887, 6.709], [7.577, 5.828, 9.8], [4.861, 2.137, 6.825], [2.404, 6.354, 6.565], [0.125, 1.775, 7.818], [4.595, 2.628, 14.287], [1.341, 10.381, 6.271], [5.27, 7.155, 8.442], [6.27, 3.005, 6.837], [5.158, 4.375, 8.685], [3.659, 3.258, 10.626], [9.899, 9.488, 12.162], [6.265, 7.153, 12.974], [3.773, 2.955, 5.918], [7.704, 4.504, 8.721], [0.736, 6.057, 17.327], [3.193, 5.964, 12.185], [3.962, 6.274, 6.197], [1.108, 8.76, 8.306], [2.215, 7.88, 10.669], [6.443, 4.4, 7.69], [5.823, 9.786, 6.74], [7.312, 9.922, 6.151], [8.677, 1.732, 10.426], [1.628, 7.661, 5.97], [6.563, 5.612, 12.5], [7.135, 1.58, 11.079], [0.986, 2.712, 8.798], [5.941, 8.342, 9.298], [6.418, 5.698, 6.698], [5.719, 9.681, 8.369], [2.344, 2.355, 12.632], [9.751, 9.717, 10.57], [4.353, 1.982, 8.376], [0.433, 1.247, 6.314], [5.031, 0.62, 6.267], [8.786, 10.09, 6.704], [9.396, 1.298, 13.978], [5.392, 8.467, 10.78], [1.617, 7.506, 13.585], [1.553, 7.498, 9.208], [9.752, 8.802, 6.441], [9.444, 0.815, 5.852], [1.853, 4.984, 5.875], [2.763, 1.935, 11.122], [10.411, 5.198, 10.405], [5.408, 8.423, 12.389], [0.915, 9.752, 12.625], [8.997, 0.123, 12.952], [4.853, 1.799, 17.243], [6.166, 2.493, 10.184], [0.121, 3.906, 9.445], [8.699, 10.322, 8.319], [7.142, 10.482, 10.56], [7.422, 7.445, 9.404], [6.012, 9.628, 13.261], [0.32, 6.559, 9.642], [1.608, 1.791, 9.993], [2.088, 3.343, 7.809], [0.486, 4.967, 11.896], [8.648, 0.165, 9.882], [4.818, 3.038, 9.522], [6.403, 5.54, 10.899], [3.418, 1.1, 17.649], [5.295, 6.881, 6.84], [5.774, 1.73, 18.648], [7.713, 0.54, 24.503], [7.385, 9.29, 22.69], [4.749, 5.543, 20.322], [7.376, 0.311, 19.161], [0.619, 7.68, 20.834], [10.154, 0.544, 24.452], [4.856, 9.296, 22.494], [5.827, 7.529, 20.677], [9.966, 4.647, 13.608], [1.022, 4.04, 22.979], [2.462, 4.038, 24.505], [4.903, 7.544, 24.452], [8.859, 5.79, 24.079], [5.451, 0.732, 16.169], [7.713, 4.04, 24.507], [2.136, 2.29, 22.691], [2.108, 0.379, 19.111], [9.291, 5.579, 17.065], [1.28, 4.565, 14.497], [1.25, 9.567, 14.589], [6.141, 0.423, 20.827], [2.463, 0.539, 24.505], [9.485, 2.755, 13.273], [0.81, 4.036, 20.815], [0.893, 0.548, 20.842], [7.385, 2.291, 22.692], [3.607, 5.789, 24.08], [3.608, 9.288, 24.078], [6.272, 4.041, 22.98], [8.568, 1.483, 18.089], [5.04, 5.414, 16.663], [10.101, 9.408, 20.335], [2.135, 9.29, 22.69], [8.805, 6.268, 19.002], [6.632, 5.033, 15.665], [9.771, 3.937, 18.289], [9.915, 6.295, 15.036], [9.244, 8.079, 12.634], [6.067, 3.975, 20.897], [5.98, 9.323, 18.617], [7.969, 5.214, 13.234], [4.838, 2.355, 20.397], [1.022, 0.54, 22.979], [8.859, 2.29, 24.08], [10.154, 4.045, 24.449], [10.108, 2.297, 22.495], [2.997, 6.392, 19.869], [7.714, 7.54, 24.504], [1.023, 7.54, 22.977], [8.858, 9.29, 24.079], [2.463, 7.538, 24.503], [10.107, 9.299, 22.493], [10.106, 5.798, 22.493], [7.232, 7.399, 18.676], [9.862, 9.011, 15.237], [3.408, 5.581, 15.485], [1.571, 6.444, 15.481], [2.135, 5.788, 22.69], [4.774, 9.361, 20.309], [6.272, 7.54, 22.979], [5.75, 5.848, 18.57], [6.272, 0.539, 22.978], [3.082, 10.37, 14.842], [7.385, 5.789, 22.693], [10.154, 7.545, 24.45], [3.357, 9.15, 18.905], [3.608, 2.289, 24.081], [4.858, 2.295, 22.496], [4.903, 4.044, 24.452], [4.904, 0.541, 24.451], [4.856, 5.798, 22.495], [8.356, 7.917, 14.567], [3.785, 0.71, 11.356], [8.362, 8.979, 19.35], [0.986, 5.916, 19.697], [0.274, 0.973, 14.841], [8.265, 1.501, 15.148], [2.089, 8.32, 16.065], [3.622, 0.67, 20.486], [9.994, 2.47, 20.122], [9.972, 2.244, 16.758], [5.059, 7.528, 16.522], [3.72, 3.82, 19.851], [6.828, 3.214, 14.535], [5.507, 4.602, 13.147], [4.474, 0.711, 13.434], [4.12, 9.286, 16.744], [3.238, 4.235, 13.374], [6.726, 1.866, 12.617], [0.867, 1.874, 18.473], [0.66, 9.577, 18.721], [7.933, 7.206, 16.785], [9.138, 3.976, 15.714], [8.816, 0.657, 20.543], [4.866, 3.368, 16.868]]}, "structure_after_r2SCAN": {"cell_angstrom": [10.5, 10.5, 30.0], "elements": "O Si O Si O O O Si Si Si Si O O O O O O O Si O O O O O O O O Si Si O O O Si Si Si Si O O O O O Si O Si Si O O Si O O O Si Si Si O O Si O O O O O O O O O O Si Si O O Si O O O Hf Hf O O O O Hf Hf O O Hf O O O Hf Hf O Hf O O O O O O Hf Hf Hf O Hf Hf O O O O O O O O O Hf Hf Hf O O O O Hf Hf O O O Hf O O Hf O Hf Hf O Hf O O O O Hf O O O O Ce O O Ce O O O O Ce Ce O O Ce O Ce Ce Ce O O O O O O O", "tags": "000111001000100001110011001000101100001100001110000111111100111110111110122111221122221221111121112222111211111111122221222222111121212122122222111111111111111111111111", "positions_angstrom": [[5.39, 8.342, 6.126], [2.246, 3.444, 6.21], [2.34, 6.485, 8.194], [2.739, 7.39, 12.132], [8.868, 5.426, 10.764], [3.968, 8.319, 12.753], [1.194, 2.421, 5.493], [0.856, 8.887, 6.709], [7.52, 5.712, 9.932], [4.861, 2.137, 6.825], [2.404, 6.354, 6.565], [0.125, 1.775, 7.818], [4.697, 2.729, 13.784], [1.341, 10.381, 6.271], [5.27, 7.155, 8.442], [6.27, 3.005, 6.837], [5.158, 4.375, 8.685], [3.642, 3.25, 10.611], [10.085, 9.447, 11.987], [6.562, 7.197, 12.82], [3.773, 2.955, 5.918], [7.704, 4.504, 8.721], [0.539, 6.252, 17.06], [3.347, 5.903, 12.038], [3.962, 6.274, 6.197], [1.108, 8.76, 8.306], [2.305, 7.86, 10.613], [6.443, 4.4, 7.69], [5.823, 9.786, 6.74], [7.312, 9.922, 6.151], [8.739, 1.8, 10.335], [1.628, 7.661, 5.97], [6.488, 5.566, 12.666], [7.228, 1.638, 11.018], [0.986, 2.712, 8.798], [5.941, 8.342, 9.298], [6.418, 5.698, 6.698], [5.719, 9.681, 8.369], [2.297, 2.344, 12.57], [9.878, 9.782, 10.437], [4.353, 1.982, 8.376], [0.433, 1.247, 6.314], [5.031, 0.62, 6.267], [8.786, 10.09, 6.704], [9.604, 1.293, 13.742], [5.412, 8.558, 10.779], [1.676, 7.482, 13.389], [1.553, 7.498, 9.208], [9.752, 8.802, 6.441], [9.444, 0.815, 5.852], [1.853, 4.984, 5.875], [2.736, 1.923, 11.077], [10.427, 5.22, 10.368], [5.547, 8.404, 12.374], [1.098, 9.776, 12.402], [9.157, 0.018, 12.854], [4.928, 2.001, 16.778], [6.156, 2.489, 10.193], [0.121, 3.906, 9.445], [8.699, 10.322, 8.319], [7.238, 10.523, 10.574], [7.349, 7.328, 9.558], [6.169, 9.588, 13.268], [0.272, 6.607, 9.626], [1.584, 1.77, 9.967], [2.088, 3.343, 7.809], [0.633, 5.026, 11.807], [8.718, 0.215, 9.85], [4.812, 3.037, 9.516], [6.354, 5.306, 11.059], [3.521, 1.267, 17.166], [5.295, 6.881, 6.84], [5.835, 1.958, 18.182], [7.671, 0.733, 24.04], [7.343, 9.483, 22.226], [4.66, 5.723, 19.83], [7.414, 0.488, 18.71], [0.576, 7.895, 20.361], [10.112, 0.738, 23.989], [4.814, 9.489, 22.03], [5.83, 7.717, 20.199], [9.933, 4.648, 13.382], [0.98, 4.233, 22.515], [2.42, 4.232, 24.042], [4.861, 7.738, 23.988], [8.816, 5.983, 23.615], [5.668, 1.042, 15.674], [7.671, 4.233, 24.044], [2.093, 2.483, 22.228], [2.153, 0.573, 18.666], [9.026, 5.62, 16.679], [1.195, 4.592, 14.408], [1.464, 9.606, 14.345], [6.134, 0.609, 20.349], [2.421, 0.732, 24.041], [9.751, 2.7, 12.996], [0.793, 4.195, 20.386], [0.894, 0.736, 20.377], [7.343, 2.484, 22.228], [3.565, 5.982, 23.616], [3.566, 9.481, 23.615], [6.23, 4.234, 22.517], [8.69, 1.614, 17.689], [5.171, 5.683, 16.043], [10.11, 9.619, 19.874], [2.093, 9.483, 22.227], [8.62, 6.302, 18.659], [7.136, 5.056, 15.948], [9.724, 4.063, 17.937], [9.755, 6.319, 14.724], [9.417, 8.054, 12.456], [6.028, 4.186, 20.418], [5.974, 9.509, 18.132], [7.83, 4.827, 13.21], [4.849, 2.558, 19.934], [0.979, 0.733, 22.516], [8.817, 2.484, 23.617], [10.112, 4.238, 23.986], [10.066, 2.49, 22.031], [2.895, 6.555, 19.511], [7.671, 7.733, 24.041], [0.98, 7.733, 22.513], [8.816, 9.483, 23.616], [2.42, 7.732, 24.04], [10.064, 9.492, 22.03], [10.064, 5.992, 22.03], [7.194, 7.576, 18.354], [10.208, 8.944, 15.091], [3.242, 5.642, 15.42], [1.453, 6.547, 15.288], [2.093, 5.982, 22.227], [4.78, 9.565, 19.875], [6.23, 7.733, 22.516], [5.502, 6.183, 18.011], [6.23, 0.732, 22.515], [3.261, 10.476, 14.627], [7.343, 5.982, 22.229], [10.112, 7.738, 23.986], [3.383, 9.332, 18.454], [3.566, 2.482, 23.617], [4.815, 2.489, 22.033], [4.861, 4.237, 23.988], [4.861, 0.735, 23.988], [4.814, 5.992, 22.032], [8.455, 8.251, 14.384], [3.764, 0.693, 11.228], [8.358, 9.144, 18.948], [0.872, 6.082, 19.285], [0.475, 0.96, 14.616], [8.477, 1.459, 14.921], [2.325, 8.357, 15.8], [3.63, 0.861, 20.039], [9.975, 2.644, 19.714], [10.232, 2.364, 16.416], [5.3, 7.681, 15.692], [3.717, 3.976, 19.325], [6.947, 3.121, 14.616], [5.414, 5.113, 13.827], [4.683, 0.775, 13.18], [4.264, 9.369, 16.353], [3.123, 4.237, 13.331], [6.908, 1.912, 12.574], [1.055, 2.18, 18.105], [0.638, 9.861, 18.226], [8.013, 7.546, 16.49], [9.246, 3.914, 15.346], [8.783, 0.828, 20.14], [5.005, 3.528, 16.264]]}, "run_times": ["melt and quench of 2 cells with the learned potential PET-MAD, 64 runs (168 atoms): 2,114 to 5,692 s each on 4 vCPUs (AMD EPYC, Intel Xeon).", "r²SCAN relaxation, 128 runs (168 atoms): 595 to 18,327 s each on 16 vCPUs (AMD EPYC, Intel Xeon).", "HSE06 single point, 4 runs (168 atoms): 548 to 1,435 s each on 16 vCPUs (AMD EPYC, Intel Xeon)."]}